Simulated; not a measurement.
{"formula": "Zn3BeS4", "space_group": "R3m", "property": "second-order optical susceptibility", "method": {"name": "r²SCAN perturbation theory to third order, for the electrons at low frequency with the ions held", "program": "The DFT code, with our own scripts for the figures over directions", "known_error": "In our tests on 17 crystals with gaps over 1.5 eV in r²SCAN, a main entry was typically 15% from the one measured with infrared light and at worst 3 times it, in NaNO₂, and small entries were far rougher."}, "notes": ["The response has local fields but no excitons, and keeps r²SCAN's own gap, which is about 3.2 eV on its k-mesh, though a mesh can miss the band edges.", "d is half of χ⁽²⁾, in Voigt's notation with x along a and z along c. Symmetry, and Kleinman's at low frequency, gives the entries that aren't listed, and all change sign in the inverted crystal.", "A powder's d is Kurtz and Perry's root mean square over orientations, which ignores phase matching. The largest d is a size, without its sign.", "Miller's ratio is the powder's d over the cube of the mean linear susceptibility.", "The remaining notes are on the crystal's structure and ground state.", "The gap in r²SCAN is typically 20 to 30% too narrow, by our tests."], "values": {"powder_d_pm_per_V": 6.03, "largest_d_with_pump_and_harmonic_polarised_alike_pm_per_V": 8.86, "light_polarised_for_that_d": "along c", "d_pm_per_V": {"d33": -8.86, "d22": -5.73, "d31": 3.99}, "refractive_indices_for_light_polarised": {"across c": 2.296, "along c": 2.313}, "miller_ratio_pm_per_V": 0.076}, "structure": {"cell": {"a": 3.722, "c": 36.596}, "sites": [["Zn", "3a", 0, 0, 0], ["Zn", "3a", 0, 0, 0.247], ["Zn", "3a", 0, 0, 0.494], ["Be", "3a", 0, 0, 0.7466], ["S", "3a", 0, 0, 0.1837], ["S", "3a", 0, 0, 0.4303], ["S", "3a", 0, 0, 0.6895], ["S", "3a", 0, 0, 0.9367]], "relaxed_in": "r²SCAN", "starting_structure": "a calculated one from the Materials Project"}, "ground_state": {"method": "r²SCAN", "program": "dft", "energy_above_hull_meV_per_atom": 37, "magnetic_order": "none"}, "run_times": {"this_property": ["r²SCAN DFPT Raman tensors and χ⁽²⁾ with their ground state (8 atoms, 25 k-points, 675-point k-mesh for the density and further k-points of its own for the field's response): 84 s on 16 vCPUs (AMD EPYC)."]}}